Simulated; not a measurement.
{"formula": "ScCo4Sb2", "space_group": "P4_2/mnm", "property": "electric field gradients and quadrupole couplings", "method": {"name": "r²SCAN", "program": "dft", "known_error": "In our tests on 74 crystals, none a known magnet or with a U, 83 quadrupole couplings lay typically 10% from the measured ones, but small ones can be far off, and in four salts with nearly degenerate d orbitals Fe's Mössbauer splittings were mostly 1.6 to 3 times too large."}, "notes": ["The gradients are for atoms at rest. Vzz is the tensor's principal value of largest size. A coupling is the size of eQVzz/h, for the isotope's tabulated quadrupole moment Q (Stone, IAEA, INDC(NDS)-0833, 2021).", "Spin–orbit coupling is left out, which can move the gradients at and beside Sb. In our tests it moved some heavy elements' by next to nothing, and Bi's in Bi₂Se₃ by over half.", "The gradients are those of the magnetic state, whose order, uneven filling of the orbitals or slight distortion can give a site a gradient or an asymmetry that the structure's symmetry forbids. Where it makes a site's atoms differ, the largest is given. An NQR line leaves out the hyperfine field of that order, which would split it.", "The remaining notes are on the crystal's structure and ground state.", "r²SCAN puts the magnetic metals Cr, Fe and Co too low in energy beside many of their compounds, so one that has been made can seem unstable, most of all where that element is among its competing phases.", "r²SCAN can give a metal moments that are too large, or that the real one lacks, and can choose the wrong order."], "caution": "Some of these results are doubtful; see the notes after them.", "structure": {"cell": {"a": 7.309, "c": 4.104}, "sites": [["Sc", "2a", 0, 0, 0], ["Co", "8i", 0.1299, 0.5984, 0], ["Sb", "4f", 0.2885, 0.2885, 0]], "relaxed_in": "r²SCAN", "starting_structure": "a guess, made by putting other elements into a structure that a learned potential had relaxed, and scaling its cell"}, "values": {"sites": {"Sc": {"Vzz_1e21_V_per_m2": 2.07, "asymmetry": 0.4, "isotope": "45Sc", "quadrupole_coupling_size_MHz": 11.0, "highest_NQR_line_MHz": 2.32}, "Co": {"Vzz_1e21_V_per_m2": -2.41, "asymmetry": 0.7, "isotope": "59Co", "quadrupole_coupling_size_MHz": 24.5, "highest_NQR_line_MHz": 4.97}, "Sb": {"Vzz_1e21_V_per_m2": 7.99, "asymmetry": 0.07, "Vzz_axis": "at right angles to c", "isotope": "121Sb", "quadrupole_coupling_size_MHz": 105, "highest_NQR_line_MHz": 31.4}}}, "ground_state": {"method": "r²SCAN", "program": "dft", "energy_above_hull_meV_per_atom": 209, "magnetic_order": "ferromagnetic"}, "notes_on_the_results": {"notes": ["Among the atoms of Sb, Vzz lies along 2 different directions.", "By Löwdin's projections, Sb's p orbital along the axis of Vzz holds 1.27 electrons, and the two across it 1.36 each on average. These counts move charge from anions to cations, so they compare only between sites with like neighbours, and to about 0.03 electron. In our tests an imbalance of under 0.2 electron followed the gradient poorly.", "At Sc and Co, a coarser mesh of k-points may change the gradient by up to a quarter, or by 0.04 × 10²¹ V/m² where it is small."]}, "run_times": {"this_property": ["r²SCAN single point with electric field gradients, 2 runs (14 atoms, spin-polarised): 76 s (384 k-points) and 2.1 min (792 k-points) on 16 vCPUs (Intel Xeon).", "r²SCAN single point (14 atoms, 384 k-points, spin-polarised): 59 s on 16 vCPUs (Intel Xeon).", "Together these used 70 vCPU-minutes."]}}